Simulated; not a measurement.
{"formula": "Rb3PbF7", "space_group": "Cm", "property": "effective masses", "method": {"name": "r²SCAN without spin–orbit coupling or phonons, as the bare bands' conductivity masses, averaged over each edge's carriers at 300 K", "program": "The DFT code and BoltzTraP2 26.3.1", "known_error": "We have no test on bands as narrow as its holes', whose masses depend strongly on the functional, and whose real carriers often hop as small polarons, while in our tests the electrons' masses of 12 semiconductors were 8% off HSE06's."}, "notes": ["A carrier's mass is the harmonic mean over directions.", "The distance to the next band is the least at one k-point, among the states within 0.1 eV of the edge.", "A density-of-states mass gives the effective density of states at 300 K, and can lie under the conductivity mass where a band isn't parabolic.", "Spin–orbit coupling on its heavy atoms can change the masses markedly.", "Values are capped at 50 mₑ. A heavier mass is only rough, and the interpolation's noise can make it far too light.", "Coordinates of k are in the reciprocal axes of the conventional cell.", "The remaining notes are on the crystal's structure and ground state.", "The gap of a halide in r²SCAN is typically 25 to 35% too narrow, by our tests."], "values": {"electron_mass_mₑ": 1.2, "electron_masses_by_direction_mₑ": {"at 14° from [101]": 1.2, "along b": 1.2, "at 6° from [10−1]": 1.3}, "electron_density_of_states_mass_mₑ": 1.1, "effective_density_of_conduction_states_at_300_K_per_cm3": 3.1e+19, "conduction_bottom_at": "Γ", "distance_to_the_next_conduction_band_eV": 4.01, "hole_mass_mₑ": 20, "hole_masses_by_direction_mₑ": {"at 4° from the normal to the ab plane": 10, "along b": 20, "at 4° from a": "over 50"}, "hole_density_of_states_mass_mₑ": 18, "effective_density_of_valence_states_at_300_K_per_cm3": 1.9e+21, "valence_top_at": "zone-boundary point k = (0, 1, 0)", "distance_to_the_next_valence_band_eV": 0.3}, "structure": {"cell": {"a": 9.235, "b": 8.693, "c": 6.968, "beta": 128.7}, "sites": [["Rb", "2a", 0, 0, 0], ["Rb", "4b", 0.0085, 0.2655, 0.5662], ["Pb", "2a", 0.5482, 0, 0.1146], ["F", "2a", 0.3752, 0, 0.2162], ["F", "2a", 0.7024, 0, 0.9857], ["F", "2a", 0.8165, 0, 0.4863], ["F", "4b", 0.1134, 0.27, 0.2582], ["F", "4b", 0.3647, 0.1511, 0.8127]], "relaxed_in": "r²SCAN", "starting_structure": "a calculated one from the Alexandria database"}, "ground_state": {"method": "r²SCAN", "program": "dft", "energy_above_hull_meV_per_atom": 15, "magnetic_order": "none"}, "notes_on_the_results": {"notes": ["Holes, whose edge lies at the zone-boundary point k = (0, 1, 0): 10.0 mₑ at 4° from the normal to the ab plane, 20.0 along b and 790 at 4° from a, with a harmonic mean of 19.9. Their density-of-states mass, with all bands and valleys, is 17.8 mₑ. At the edge's own wavevector, the next band lies 0.50 eV lower. Among the states within 0.1 eV of the edge, that vertical distance falls to about 0.30 eV."]}, "run_times": {"this_property": ["r²SCAN single point with band energies, 2 runs (11 atoms, 48 k-points): 32 s (bands at 72 k-points) and 39 s (bands at 78 k-points) on 4 vCPUs (Intel Xeon).", "r²SCAN single point with band energies, 3 runs (11 atoms, 48 k-points): from 18 s (bands at 188 k-points) to 34 s (bands at 320 k-points) on 16 vCPUs (Intel Xeon), summing to 83 s.", "BoltzTraP2, band interpolation and Boltzmann transport (11 atoms, 3 bands, 298 irreducible k-points): 4 s on 4 vCPUs (AMD EPYC).", "Together these used 27 vCPU-minutes."]}}